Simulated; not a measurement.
{"formula": "Ti5Rh3", "space_group": "P4/mmm", "property": "optical response and colour of a metal", "method": {"name": "r²SCAN", "program": "dft", "known_error": "In our tests on 21 metals, its reflectance near 633 nm missed the measured one by 4 percentage points in the median, but by 19 to 28 in copper, TiN and AuAl₂, and in an earlier test by 38 in VN."}, "notes": ["The spectrum is that of independent particles, without local fields or spin–orbit coupling. The free electrons' damping isn't calculated, but taken as 0.1 eV. The transitions between bands are smeared by 0.1 eV, and their lifetimes, which would smooth peaks and dips, are left out.", "A reflectance is a flat surface's at normal incidence, and the colour is that of its mirror reflection in daylight. They and ε are means over polarisations. The film is free-standing and has that mean ε, and the sunlight is AM1.5G. The sphere is far smaller than the wavelength, and a value for a range is a mean over photon energy. The dip is the lowest clear local minimum from 390 to 750 nm, and its place is only rough.", "The lowest plasmon is taken as the first energy at which ε₁ rises through zero with an ε₂ under 2, or under 5 if that zero is sharp. The strongest peak of energy loss can lie far higher. Over 8 eV ε₁ often grazes zero, so the plasmon can be many eV wide, and another zero could have counted. Its energy hasn't been tested against measurement."], "values": {"unscreened_plasma_energy_of_free_electrons_eV": 3.41, "least_unscreened_plasma_energy_over_polarisations_eV": 1.75, "polarisation_of_plasmon_and_onset": "across c", "lowest_plasmon_eV": 10.19, "interband_onset_eV": null, "reflectance_percent": {"450 nm": 50, "550 nm": 59, "633 nm": 58, "650 nm": 58}, "permittivity_at_633_nm": {"ε1": 3.0, "ε2": 29}, "dip_in_reflectance": {"wavelength_nm": 390, "reflectance_percent": 49}, "interband_ε2": {"0.5 eV": 65, "0.75 eV": 49, "1 eV": 47, "1.25 eV": 37, "1.5 eV": 27, "2 eV": 29, "3 eV": 18, "5 eV": 10}, "colour_CIELAB": {"L*": 80, "a*": 0, "b*": 8, "C*": 8}, "sunlight_absorbed_by_an_opaque_piece_percent": 41, "daylight_through_a_10_nm_film_percent": 19, "width_of_hyperbolic_range_eV": 0.0, "absorption_of_a_small_sphere_in_water_um2_per_um3": {"400 to 700 nm": 12, "700 to 1350 nm": 4.2}, "mean_interband_ε2_from_800_to_2500_nm": 43}, "structure": {"cell": {"a": 3.072, "c": 12.821}, "sites": [["Ti", "1a", 0, 0, 0], ["Ti", "2g", 0, 0, 0.2438], ["Ti", "2h", 0.5, 0.5, 0.377], ["Rh", "1b", 0, 0, 0.5], ["Rh", "2h", 0.5, 0.5, 0.1177]], "relaxed_in": "r²SCAN", "starting_structure": "a calculated one from the Alexandria database"}, "ground_state": {"method": "r²SCAN", "program": "dft", "energy_above_hull_meV_per_atom": 11, "magnetic_order": "none"}, "notes_on_the_results": {"notes": ["The free electrons' plasma energy is 3.41 eV (4.0 across c and 1.8 along c). The plasmon is given for light polarised across c, where the crystal conducts best. That polarisation's ε₁ first rises through zero at 0.83 eV, but with an ε₂ of 49 that is too damped to count as a plasmon. The lowest zero that is sharp, or has little loss, is the plasmon at 10.19 eV.", "Up to 8 eV, the mean ε₂ of the transitions between bands has a local peak of 22 at 3.8 eV. For light polarised across c, the ε₂ of the transitions between bands is already over 1 at 0.3 eV, the lowest energy that is looked at, so no onset is given. A clear window, in which it stays under 1 just above the plasmon, is looked for only where the plasmon lies under 5 eV.", "The absorption of a small sphere of it in water has no strong, clear peak between 0.5 and 5 eV, but rises to 44 μm² per μm³ by 5 eV. The sphere's plasmon needs ε₁ near −3.5 and a small ε₂.", "From 0.55 eV to 0.82 eV, ε₁ is negative for one polarisation and positive for another, and that is the widest of several such stretches. But to count as hyperbolic it has to be larger in size than ε₂ in both, and no such range is 0.05 eV wide. Within that stretch it comes nearest at 0.64 eV, where ε is −16 + 54i across c and 15 + 57i along c."]}, "run_times": {"this_property": ["r²SCAN single point with independent-particle optics (8 atoms, 484 k-points, 242-point k-mesh for the optics, 136 bands, k·p interpolation between the k-points): 89 s on 4 vCPUs (AMD EPYC)."]}}